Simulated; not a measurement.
{"formula": "ScZr2Ni", "space_group": "Cmcm", "property": "orbital make-up of the electronic states", "method": {"name": "r²SCAN, with Löwdin's projections of the states", "program": "our DFT code", "known_error": "In our tests on 61 crystals, our DFT code and VASP agreed within 0.05 eV on a centre and 1 point on a share nine times in ten, but another choice of orbitals often changes a share by 10 to 60% of itself, and typically moves a centre by 0.1 eV, or by 0.3 for an early metal's d and 0.7 for a metal's p."}, "notes": ["Our DFT code projects the states on free atoms' orbitals, made orthogonal by Löwdin's method, and our own script averages over energy, so counts and shares are approximate.", "A shell's centre is the mean energy of the middle 80% of its filled states, over all its element's atoms, and its marks are the means around their 10% and 90% points. Its count includes its share of the bonds, so a formally empty shell has one too.", "Energies are from the Fermi level, and states are counted down to −12 eV, or −17 for Sc 3d and Zr 4d. A shell may have gaps between its marks, so its centre is a mean and needn't be a level. Weight in a distant band can pull a mark far out, and the centre too.", "Densities of states are of both spins, and are converged to about 5%, except beside narrow peaks and in dips. Those at the Fermi level are averaged over about 0.1 eV, so beside a steep edge they take in its tail.", "The rest of the states lies in shells that aren't named, such as most elements' outer s, or in no orbital, as between the atoms. Most metals' empty p shells aren't projected on, so their neighbours' counts and shares take in part of that weight.", "The d shell of Sc is wide enough to take in part of the neighbours' states, so its weight in the filled states and at the Fermi level can be too high."], "values": {"filled_shells": {"Sc 3d": {"electrons_per_atom": 1.7, "centre_eV": -1.38, "lower_mark_eV": -3.1, "upper_mark_eV": -0.2}, "Zr 4d": {"electrons_per_atom": 3.3, "centre_eV": -1.49, "lower_mark_eV": -3.2, "upper_mark_eV": -0.3}, "Ni 3d": {"electrons_per_atom": 8.8, "centre_eV": -2.41, "lower_mark_eV": -3.0, "upper_mark_eV": -1.3}}, "states_at_the_fermi_level_per_eV_per_atom": 0.93, "mean_states_per_eV_per_atom_in_ranges_from_the_fermi_level": {"−1.5 to 0 eV": 1.06, "−0.3 to 0 eV": 1.07, "0 to 0.3 eV": 1.03, "0 to 1.5 eV": 1.02}, "shares_at_the_fermi_level_percent": {"Zr 4d": 52, "Sc 3d": 21, "Ni 3d": 10, "the rest": 17}, "states_at_the_fermi_level_per_eV_per_atom_of_its_element": {"Sc 3d": 0.79, "Zr 4d": 0.96, "Ni 3d": 0.38}}, "structure": {"cell": {"a": 3.239, "b": 10.584, "c": 9.285}, "sites": [["Sc", "4c", 0, 0.0788, 0.25], ["Zr", "8f", 0, 0.3657, 0.0525], ["Ni", "4c", 0, 0.7773, 0.25]], "relaxed_in": "r²SCAN", "starting_structure": "a calculated one from the Alexandria database"}, "ground_state": {"method": "r²SCAN", "program": "our DFT code", "energy_above_hull_meV_per_atom": 52, "magnetic_order": "none"}, "notes_on_the_results": {"notes": ["Within 1.5 eV of the Fermi level the density of states, per eV and atom and averaged over about 0.1 eV, is highest (1.42) at +1.35 eV. Within 1.5 eV of the Fermi level it is lowest (0.57) at the lower end of that range."]}, "run_times": {"this_property": ["Our DFT code, r²SCAN single point with density of states (8 atoms, 484 k-points, 3,087-point k-mesh for the density of states): 28 s on 16 vCPUs (AMD EPYC)."]}}